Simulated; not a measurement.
{"step": "PH3* → PH2* + H*", "face": "CoSi₂(111)", "about": "Part of a network of reactions for the thermal atomic layer deposition of CoSi2 on itself. The slab was cut from the crystal at rev-vdW-DF2's lattice (a = 5.349 Å), and is 10.7 Å thick, with its lowest 50% of atoms held and Si outermost. In rev-vdW-DF2 it had the lowest surface energy of 18 endings of 9 low-index faces that aren't polar, each in its smallest cell, at chemical potentials midway between those of the film's equilibria with its two neighbouring solids. In rev-vdW-DF2's tests of this slab with Cl, CO and an adatom, a finer k-mesh than the energies' moved an energy of adsorption by up to 0.02 eV (1.6%), a wider cell (where the site was the same) by 0.01 eV (1.2%), and more held layers by 0.09 eV (7.5%), where the percentages are of those energies' mean size.", "method": "Plane-wave PAW DFT in our DFT code. rev-vdW-DF2 made the structures and vibrations, from starts that learned potentials proposed, and r²SCAN+rVV10, optB88-vdW and RPBE are single points on those structures. optB88-vdW is close kin to rev-vdW-DF2, so their agreement shows little, and RPBE has no dispersion, so it binds large fragments too weakly. A star marks what is adsorbed. Each fragment is alone in its cell on a clean face, where a film that grows is crowded and rough. Energies are electronic, with no zero-point energy unless they say so. The slab is Co36Si72, with its lowest 54 atoms held, in a cell of 1.12 nm² by 27.5 Å, with a dipole correction. Its k-mesh is 2×2 shifted for structures and 3×3 shifted for energies, which are extrapolated from a Gaussian smearing of 0.2 eV. Each energy had a search for lower electronic states. rev-vdW-DF2's also tested for a magnet, and the other methods have spin only where it found one. Wavenumbers are with the slab held still, so by the reduced mass the stretch of a bond to one of its atoms is too low, by up to about half where that atom is much the lighter. Reactants and products are each at their lowest found, and apart, from runs that aren't among those timed here. Free molecules and solids were relaxed in rev-vdW-DF2 too, in cells and meshes of their own, and each method has one cutoff for them and the slab. Atoms count as bonded within 1.22 times the sum of their covalent radii plus 0.1 Å, and hollows of different stacking aren't told apart.", "search": "The learned potential PET-MAD began 18 scans and 40 guesses with the bonds half made, and refined the lowest, which it also tried at 24 other places. Another learned potential climbed from 32 copies of the lowest tops. DFT tried 1 of the lowest paths, and a lower one may exist. Moves between sites and conformers are taken to be faster than the step. One calculator jumped between all these structures, which is the likely cause of any warning on its trajectory's energy.", "known_errors": ["Against 15 barriers of small molecules on Ru, Rh, Ir and NiAl, derived from measurements (three are those of functionals that match molecular beams, one of them RPBE), the mean absolute error was 0.41 eV (46% of the mean size) in rev-vdW-DF2, 0.50 (55%) in r²SCAN+rVV10, 0.35 (39%) in optB88-vdW and 0.16 (18%) in RPBE. On average rev-vdW-DF2 put the 7 from the gas 0.56 eV (77%) too low, the 5 splittings on the surface 0.29 eV (31%) too low and the 3 recombinations 0.28 eV (22%) too high. In rev-vdW-DF2, 29 differences between them of over 0.2 eV (0.87 on average) were 58% off, and 86% had the right sign. So rev-vdW-DF2 missed our pass mark (0.2 eV and 25%, with differences under 50% off and 85% right in sign). RPBE met it. Trends between faces are barely tested. No measured case had a halogen, a precursor or a large ligand, or was on Mo or a silicide.", "A random 162 steps were searched again on PET-MAD alone, about three times as hard and from another seed. In rev-vdW-DF2 its top was over 0.1 eV lower (about 14% of a typical barrier) in 24, and that much higher in 11. Only 10 of the lower ones were converged saddles that lead to the products, and those were at most 0.5 eV lower.", "As a test of the program alone, VASP made r²SCAN+rVV10 single points on the same structures for 1099 steps of smaller fragments without spin. Its barriers differed from our DFT code's by a mean 0.004 eV (0.6% of their mean size), and by at most 0.03."], "outcome": "The top is a saddle that was converged on DFT's forces, with a negative curvature along its mode. DFT relaxations from its two sides gave the structures before and after it. Those could stop at 0.05 eV/Å, so either may be a shelf and no true minimum.", "top_above_the_reactants_eV": {"rev-vdW-DF2": 0.9, "r²SCAN+rVV10": 0.94, "optB88-vdW": 0.94, "RPBE": 0.93, "range": "0.04 eV, 4% of their mean size (0.04 eV without RPBE)"}, "top_above_the_free_molecule_eV": {"rev-vdW-DF2": -0.36, "r²SCAN+rVV10": -0.63, "optB88-vdW": -0.22, "RPBE": 0.19, "range": "0.82 eV, 234% of their mean size (0.41 eV without RPBE)", "signs": "differ, but only by RPBE's"}, "reaction_energy_eV": {"rev-vdW-DF2": -0.15, "r²SCAN+rVV10": -0.26, "optB88-vdW": -0.11, "RPBE": -0.12, "range": "0.15 eV, 94% of their mean size (0.15 eV without RPBE)", "signs": "agree"}, "rates": {"about": "By transition-state theory, at kT/h over the highest in free energy of the top and the two sides, with no tunnelling, diffusion or count of equivalent paths. Where two fragments meet, a constant is per site, and is to be multiplied by both coverages. The adsorbate's atoms vibrate harmonically on a rigid slab, with imaginary modes and those under 50 cm⁻¹ raised to that, which understates the entropy of what is loosely bound.", "°C": [200, 300, 400], "forward": {"rev-vdW-DF2_zero_point_change_to_the_top_eV": -0.13, "rev-vdW-DF2_prefactor_over_the_top_at_300_°C_per_s": "6.3e+12", "log10_rate_constant_per_s": {"rev-vdW-DF2": [4.6, 6.0, 7.1], "r²SCAN+rVV10": [4.1, 5.7, 6.8], "optB88-vdW": [4.1, 5.6, 6.8], "RPBE": [4.2, 5.7, 6.9], "range": [0.5, 0.4, 0.3], "range_without_RPBE": [0.5, 0.4, 0.3]}}, "backward": {"rev-vdW-DF2_zero_point_change_to_the_top_eV": -0.05, "rev-vdW-DF2_prefactor_over_the_top_at_300_°C_per_s": "8.5e+12", "log10_rate_constant_per_s": {"rev-vdW-DF2": [2.3, 4.2, 5.5], "r²SCAN+rVV10": [0.6, 2.8, 4.4], "optB88-vdW": [2.2, 4.1, 5.5], "RPBE": [2.2, 4.1, 5.5], "range": [1.7, 1.4, 1.1], "range_without_RPBE": [1.7, 1.4, 1.1]}}, "from_the_gas": {"about": "Of an ideal gas that is trapped at every collision, and then either leaves or takes this step, on 15 sites a nm².", "collisions_per_site_and_s_at_10_Pa": [14000.0, 13000.0, 12000.0], "log10_chance_per_collision": {"rev-vdW-DF2": [-0.2, -0.5, -0.8], "r²SCAN+rVV10": [0.0, 0.0, 0.0], "optB88-vdW": [-1.2, -1.5, -1.7], "RPBE": [-5.6, -5.1, -4.8], "range": [5.6, 5.1, 4.8], "range_without_RPBE": [1.2, 1.5, 1.7]}}}, "in_rev-vdW-DF2": {"apart": {"PH3*": "P to 1 Co", "H*": "H to 1 Co and 1 Si", "PH2*": "P to 1 Co and 1 Si"}, "along_the_path": {"before": {"eV_against_the_top_on_the_structures_mesh": -0.89, "parting_P1–H2_Å": 1.43, "bonded": "P to 1 Co"}, "top": {"eV_against_the_top_on_the_structures_mesh": 0.0, "parting_P1–H2_Å": 1.77, "bonded": "P to 1 Co and 2 Si; H to 1 Si"}, "after": {"eV_against_the_top_on_the_structures_mesh": -0.75, "parting_P1–H2_Å": 3.0, "bonded": "P to 1 Co and 1 Si; H to 1 Si"}}, "at_the_top": {"bonds_to_the_slab_Å": {"P1–Co(s)": [2.13], "P1–Si(s)": [2.53, 2.59], "H2–Si(s)": [1.72]}, "own_bonds_Å": {"P1–H2": 1.77, "P1–H3": 1.43, "P1–H4": 1.42}, "bader_charge_e": -0.29, "bader_charges_e": {"P1": 0.93, "H2": -0.39, "H3": -0.41, "H4": -0.42}, "work_function_eV": {"clean": 5.15, "with_it": 4.63}, "d_band_centre_of_the_bonded_atoms_when_clean_eV": -1.26, "largest_move_of_a_slab_atom_Å": 0.16, "wavenumbers_cm-1": "749i 125 163 319 422 512 553 870 1013 1288 2294 2322", "structure_Å": "P1 0.00 0.00 1.52; H2 1.74 -0.21 1.71; H3 -0.27 0.81 2.67; H4 -0.09 -1.32 2.04; Co(s) 0.05 0.55 -0.54; Si(s) 2.07 -0.55 0.06; Si(s) -1.99 -0.55 0.07"}}, "notes": ["No barrier was sought between the gas and its adsorbed state."], "run_times": ["a search for a fragment's poses with the learned potential PET-MAD (112 atoms): 230 s on 16 vCPUs (Intel Xeon).", "a search for a step's saddles with the learned potential PET-MAD (112 atoms): 1,278 s on 16 vCPUs (Intel Xeon).", "rev-vdW-DF2 search for a saddle and its ends in our DFT code, with the learned potential PET-MAD choosing the steps (112 atoms): 1,326 s on 16 vCPUs (Intel Xeon).", "rev-vdW-DF2 relaxation of a slab in our DFT code (108 atoms): 32 s on 16 vCPUs (AMD EPYC).", "rev-vdW-DF2 single point on a slab in our DFT code, with a search for lower electronic states, 3 runs (108 to 112 atoms): 19 to 588 s each on 16 vCPUs (AMD EPYC, Intel Xeon).", "r²SCAN+rVV10 single point on a slab in our DFT code, with a search for lower electronic states, 2 runs (108 to 112 atoms): 115 to 302 s each on 16 vCPUs (AMD EPYC, Intel Xeon).", "optB88-vdW single point on a slab in our DFT code, with a search for lower electronic states, 2 runs (108 to 112 atoms): 45 to 79 s each on 16 vCPUs (AMD EPYC, Intel Xeon).", "RPBE single point on a slab in our DFT code, with a search for lower electronic states, 2 runs (108 to 112 atoms): 34 to 42 s each on 16 vCPUs (AMD EPYC).", "searches for saddles and their ends with a learned potential, and not DFT (112 atoms): 13 s on one shared H100.", "rev-vdW-DF2 force constants of an adsorbate by finite differences in our DFT code (112 atoms): 357 s on 16 vCPUs (AMD EPYC)."]}